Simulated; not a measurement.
{"formula": "CaLaZn4", "space_group": "Immm", "property": "electric field gradients and quadrupole couplings", "method": {"name": "r²SCAN", "program": "dft", "known_error": "In our tests on 74 crystals, 83 quadrupole couplings of various elements lay typically 10% from the measured ones, and within 25% four times in five, though small ones can be far off."}, "notes": ["The gradients are for atoms at rest. Vzz is the tensor's principal value of largest size. A coupling is the size of eQVzz/h, for the isotope's tabulated quadrupole moment Q (Stone, IAEA, INDC(NDS)-0833, 2021)."], "caution": "Some of these results are doubtful; see the notes after them.", "structure": {"cell": {"a": 4.541, "b": 7.67, "c": 7.682}, "sites": [["Ca", "2a", 0, 0, 0], ["La", "2d", 0.5, 0, 0.5], ["Zn", "8l", 0, 0.2459, 0.3334]], "relaxed_in": "r²SCAN", "starting_structure": "a calculated one from the Alexandria database"}, "values": {"sites": {"Ca": {"Vzz_1e21_V_per_m2": -1.28, "asymmetry": 0.83, "isotope": "43Ca", "quadrupole_coupling_size_MHz": 1.26, "highest_NQR_line_MHz": 0.25}, "La": {"Vzz_1e21_V_per_m2": 7.39, "asymmetry": 0.25, "Vzz_axis": "along c", "isotope": "139La", "quadrupole_coupling_size_MHz": 36.8, "highest_NQR_line_MHz": 7.84}, "Zn": {"Vzz_1e21_V_per_m2": 8.13, "asymmetry": 0.04, "isotope": "67Zn", "quadrupole_coupling_size_MHz": 24.0, "highest_NQR_line_MHz": 7.19}}}, "ground_state": {"method": "r²SCAN", "program": "dft", "energy_above_hull_meV_per_atom": 15, "magnetic_order": "none"}, "notes_on_the_results": {"notes": ["At Ca and Zn, a coarser mesh of k-points may change the gradient by up to a quarter, or by 0.04 × 10²¹ V/m² where it is small.", "Where the asymmetry is near 1, Vzz's sign and axis say little.", "The remaining notes are on the crystal's structure and ground state.", "Another structure of this formula, one from OQMD in space group Imm2, lies 15 meV per atom below the crystal."]}, "run_times": {"this_property": ["r²SCAN single point with electric field gradients (6 atoms, 2,916 k-points): 9 s on 16 vCPUs (AMD EPYC).", "r²SCAN single point with electric field gradients (6 atoms, 1,372 k-points): 29 s on 4 vCPUs (AMD EPYC).", "Together these used 4.3 vCPU-minutes."]}}